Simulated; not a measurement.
{"formula": "Ti3NbO8", "space_group": "Cmc2_1", "property": "relaxed structure and formation energy", "method": {"name": "r²SCAN+U (U = 1.4 eV on Ti)", "program": "dft", "known_error": "On oxides and halides with a U in our tests, it missed measured formation enthalpies by 0.03 eV per atom and volumes by 1% on average. Its competing phases and elements may have used any of our builds. Put on one zero, their energies agreed within 0.13 meV per atom in nine of ten, but about one magnetic run in fifty ended in another state."}, "notes": ["A learned potential took the relaxation's first steps, and DFT finished it. No distortion of lower symmetry was looked for, except any that an order of spins or orbitals brings, so the crystal may be unstable against one.", "The hull is built from a list of measured and predicted phases of these elements, in the same method. Most of those were relaxed by a learned potential and then loosely by DFT, which in a few left the potential's cell as it was.", "The energies of the metals with a U, and of O₂, F₂ and Cl₂, each have a shift that is fitted to measured formation enthalpies.", "A label such as Ti1 counts that element's sites, in the structure's order.", "The formation energy is relative to Ti's fitted energy, bcc Nb and O₂'s fitted energy.", "r²SCAN+U can choose the wrong magnetic order, or give one to a crystal that really has none."], "caution": "Some of these results are doubtful; see the notes after them.", "values": {"formation_energy_eV_per_atom": -3.103, "energy_above_hull_meV_per_atom": 103, "band_gap_eV": 0.49, "gap_is_direct": false, "least_direct_gap_eV": 0.63, "density_g_per_cm3": 4.24, "volume_Å3_per_atom": 11.88, "magnetic_order": "antiferromagnetic", "kind_of_order_is_decided_in_this_method": false, "net_moment_μB_per_formula_unit": 0.0, "dimensions_of_bonding": 3, "is_polar": true, "nearest_neighbours_Å": {"Nb–O": 1.89, "Ti–O": 1.92}, "neighbours": {"Ti1 and Ti2": "6 O at 1.92 to 2.09 Å [TiO₆ octahedron, angles 80 to 100°]", "Nb": "6 O at 1.89 to 2.11 Å [NbO₆ octahedron, uneven bonds, angles 76 to 97°]", "O1 and O3": "3 Ti at 1.92 to 1.98 Å", "O2, O4, O5 and O6": "1 Nb at 1.89 to 2.11 Å and 2 Ti at 1.94 to 2.09 Å"}, "shortest_distances_of_other_pairs_Å": {"Ti–Ti": 2.83, "Ti–Nb": 3.04}, "lowest_mixture_of_other_formulas": [{"formula": "TiO2", "space_group": "I4_1/amd", "share_of_atoms": 0.5, "formation_energy_eV_per_atom": -3.301, "structure_is_from": "the Materials Project"}, {"formula": "TiNbO4", "space_group": "C2/m", "share_of_atoms": 0.5, "formation_energy_eV_per_atom": -3.109, "structure_is_from": "Alexandria"}], "energy_above_that_mixture_meV_per_atom": 103}, "structure": {"cell": {"a": 5.932, "b": 10.398, "c": 9.249}, "sites": [["Ti", "4a", 0, 0.1716, 0], ["Ti", "8b", 0.2386, 0.4224, 0.0013], ["Nb", "4a", 0, 0.3232, 0.2812], ["O", "4a", 0, 0.0062, 0.0927], ["O", "4a", 0, 0.1678, 0.388], ["O", "4a", 0, 0.3319, 0.8919], ["O", "4a", 0, 0.4764, 0.131], ["O", "8b", 0.2153, 0.2639, 0.1238], ["O", "8b", 0.2414, 0.4104, 0.3891]], "relaxed_in": "r²SCAN+U (U = 1.4 eV on Ti)", "before_relaxation": {"source": "a calculated one from the Alexandria database", "space_group": "P6_3mc", "cell": {"a": 5.976, "c": 9.412}, "sites": [["Ti", "6c", 0.1691, 0.8309, 0], ["Nb", "2b", "1/3", "2/3", 0.277], ["O", "2a", 0, 0, 0.0937], ["O", "2b", "1/3", "2/3", 0.8918], ["O", "6c", 0.1699, 0.8301, 0.3859], ["O", "6c", 0.4784, 0.5216, 0.121]]}}, "notes_on_the_results": {"notes": ["The crystal's relaxation began in space group P6_3mc with 24 atoms in the primitive cell, and didn't keep that symmetry.", "Through its 6 O, each Ti shares edges with 4 Ti and 1 Nb, and corners with 2 Nb. Through its 6 O, Nb shares edges with 3 Ti, and corners with 6 Ti.", "Another structure of this formula, one from the Materials Project in space group C2/m, lies 95 meV per atom below the crystal. That structure has a formation energy of −3.198 eV per atom and 10.9 Å³ per atom, and is listed with 24 atoms in its primitive cell. On its own mesh of k-points, that structure's gap is 0.3 eV in r²SCAN+U (a full calculation may find another magnetic order, and a gap that differs by about 1 eV).", "The TiO₂ in the mixture lies 8 meV per atom below its usual form, which is in space group P4_2/mnm (COD 9001681).", "The magnetic order is undecided, since the lowest states are too close to rank with confidence.", "The gap depends on the order: in r²SCAN+U and on the same k-points, another state, with a net moment of 1.0 μB per formula unit, has a gap that is 0.21 eV narrower.", "Occupations of the d shells' natural orbitals, out of 1 for each spin, with U = 1.4 eV on Ti: Ti2, majority 0.50, 0.28, 0.26, 0.16, 0.12 and minority 0.27, 0.26, 0.15, 0.12, 0.11; Ti1, majority 0.32, 0.28, 0.26, 0.17, 0.14 and minority 0.30, 0.28, 0.17, 0.14, 0.13.", "The band gap is indirect, from a point near k = (0.33, 1, 0.49) to Γ. The least direct gap lies at a point near k = (0.32, 1, 0.48). Here k is in the reciprocal axes of the conventional cell.", "Where a spin is spread over several atoms, as here, the gap in r²SCAN+U was mostly from a tenth to nearly all of HSE06's in our tests."]}, "run_times": {"relaxation_and_ground_state": ["The learned potential PET-MAD, first guess at the structure, which DFT may not use (24 atoms): 11 s on 4 vCPUs (AMD EPYC).", "r²SCAN+U single point (24 atoms, 48 k-points, spin-polarised): 58 s on 4 vCPUs (Intel Xeon).", "r²SCAN+U single point, 9 runs (spin-polarised, light settings): from 28 s (24 atoms, 48 k-points) to 98 s (48 atoms, 54 k-points) on 16 vCPUs, summing to 8.0 min.", "r²SCAN+U search for the lowest filling of the orbitals, 2 runs (24 atoms, spin-polarised, light settings): 5.2 min (16 k-points) and 14 min (18 k-points) on 4 vCPUs (Intel Xeon).", "r²SCAN+U single point, 5 runs (24 atoms): from 16 s (48 k-points, light settings) to 39 s (32 k-points, spin-polarised) on 4 vCPUs (Intel Xeon), summing to 2.4 min.", "r²SCAN+U single point, 11 runs (spin-polarised): from 8 s (24 atoms, 48 k-points, light settings) to 58 s (24 atoms, 128 k-points) on 16 vCPUs, summing to 5.1 min.", "r²SCAN+U relaxation, 6 runs (24 atoms): from 15 s (60 k-points, 9 steps) to 3.3 min (128 k-points, spin-polarised, 11 steps) on 16 vCPUs, summing to 8.1 min.", "r²SCAN+U single point with band energies, 3 runs (24 atoms, 128 k-points, spin-polarised): from 25 s (bands at 21 k-points) to 2.0 min (bands at 155 k-points) on 16 vCPUs, summing to 3.1 min.", "Together these used 8.0 vCPU-hours."]}}